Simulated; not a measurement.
{"series": "Fluorite oxides with 2 Ba on cation sites and 4 Nb on cation sites, in a cell of 32 formula units, stress-free", "what_changes": "the host", "about": "These values are gathered from the members' own records, and the series may have further members that aren't given here. A pair of members is compared in the methods that have both. The methods disagree on it if two put it in opposite orders, each by more than any stated margin, and it's otherwise too close to tell if one is within that margin. Signs are counted likewise. A percentage is null where the mean size is within the margin. Agreement between methods doesn't show that they're right.", "quantities": [{"quantity": "the monoclinic (P2₁/c) phase's energy over the polar phase's, in meV per formula unit"}, {"quantity": "the tetragonal (P4₂/nmc) phase's energy over the polar phase's, in meV per formula unit"}, {"quantity": "the polar phase's gap, in eV", "methods_and_checks": ["DFT, from structures that the learned potential PET-MAD proposed. Each semilocal functional has its own relaxations, and any other method is a single point on those of r²SCAN+rVV10. The gap counts a defect's level. The nearest checks against measurements follow. The HSE06 gap, against a film of Hf0.5Zr0.5O2: 6% too high on 1 value (mark 10%). This met our marks."], "members": [{"member": "Hf0.5Zr0.5O2", "r²SCAN+rVV10": 2.91, "r²SCAN": 2.96, "PBEsol": 2.55, "HSE06": 3.94}, {"member": "HfO2", "r²SCAN+rVV10": 2.76, "r²SCAN": 2.82, "PBEsol": 2.42, "HSE06": 3.8}, {"member": "ZrO2", "r²SCAN+rVV10": 2.95, "r²SCAN": 3.01, "PBEsol": 2.59, "HSE06": 3.98}], "agreement": {"margin": 0.03, "all methods": {"on_each_member's_sign": {"agree": 3, "disagree": 0}, "on_each_pair's_order": {"agree": 2, "disagree": 0, "too_close_to_tell": 1}}, "r²SCAN against r²SCAN+rVV10": {"on_each_member's_sign": {"agree": 3, "disagree": 0}, "on_each_pair's_order": {"agree": 3, "disagree": 0}, "mean_difference": 0.0567, "mean_absolute_difference_as_percent_of_the_mean_size": 2.0, "mean_absolute_difference_in_changes_between_members_as_percent_of_their_mean_size": 5.3}, "PBEsol against r²SCAN+rVV10": {"on_each_member's_sign": {"agree": 3, "disagree": 0}, "on_each_pair's_order": {"agree": 3, "disagree": 0}, "mean_difference": -0.353, "mean_absolute_difference_as_percent_of_the_mean_size": 12.3, "mean_absolute_difference_in_changes_between_members_as_percent_of_their_mean_size": 10.5}, "HSE06 against r²SCAN+rVV10": {"on_each_member's_sign": {"agree": 3, "disagree": 0}, "on_each_pair's_order": {"agree": 3, "disagree": 0}, "mean_difference": 1.03, "mean_absolute_difference_as_percent_of_the_mean_size": 36.0, "mean_absolute_difference_in_changes_between_members_as_percent_of_their_mean_size": 5.3}}}, {"quantity": "the barrier to uniform reversal by the tetragonal structure, in meV per formula unit"}, {"quantity": "the barrier to uniform reversal across the cation planes, in meV per formula unit"}, {"quantity": "the barrier on the lowest free path found, in meV per formula unit"}, {"quantity": "the polarisation that reverses by the tetragonal structure, in μC/cm²", "methods_and_checks": ["DFT, from structures that the learned potential PET-MAD proposed. Each semilocal functional has its own relaxations, and any other method is a single point on those of r²SCAN+rVV10. The nearest checks against measurements follow, for r²SCAN+rVV10. The polarisation by the tetragonal route, against spontaneous ones inferred from Y-doped HfO2 films: 12% off on 3 values (mark 20%). This met our marks. That polarisation, against √3 times the remanent one of (111) HfO2 films with Ce, Y or Zr: 2.1 times as large on 5 values (mark 20%); the changes are 46% off; 2 of 2 go the right way. This missed our marks. A remanent value counts only the part of a film that is polar and switches."], "members": [{"member": "Hf0.5Zr0.5O2", "r²SCAN+rVV10": 53.3, "r²SCAN": 48.9, "PBEsol": 53.3}, {"member": "HfO2", "r²SCAN+rVV10": 53.8, "r²SCAN": 50.1, "PBEsol": 53.7}, {"member": "ZrO2", "r²SCAN+rVV10": 53.3, "r²SCAN": 48.5, "PBEsol": 53.5}], "agreement": {"margin": 0.3, "all methods": {"on_each_member's_sign": {"agree": 3, "disagree": 0}, "on_each_pair's_order": {"agree": 0, "disagree": 0, "too_close_to_tell": 3}}, "r²SCAN against r²SCAN+rVV10": {"on_each_member's_sign": {"agree": 3, "disagree": 0}, "on_each_pair's_order": {"agree": 2, "disagree": 0, "too_close_to_tell": 1}, "mean_difference": -4.3, "mean_absolute_difference_as_percent_of_the_mean_size": 8.0, "mean_absolute_difference_in_changes_between_members_as_percent_of_their_mean_size": 220.0}, "PBEsol against r²SCAN+rVV10": {"on_each_member's_sign": {"agree": 3, "disagree": 0}, "on_each_pair's_order": {"agree": 1, "disagree": 0, "too_close_to_tell": 2}, "mean_difference": 0.0333, "mean_absolute_difference_as_percent_of_the_mean_size": 0.2, "mean_absolute_difference_in_changes_between_members_as_percent_of_their_mean_size": 60.0}}}, {"quantity": "the polarisation that reverses across the cation planes, in μC/cm²", "methods_and_checks": ["DFT, from structures that the learned potential PET-MAD proposed. Each semilocal functional has its own relaxations, and any other method is a single point on those of r²SCAN+rVV10. The nearest checks against measurements follow, for r²SCAN+rVV10. The polarisation by the tetragonal route, against spontaneous ones inferred from Y-doped HfO2 films: 12% off on 3 values (mark 20%). This met our marks. That polarisation, against √3 times the remanent one of (111) HfO2 films with Ce, Y or Zr: 2.1 times as large on 5 values (mark 20%); the changes are 46% off; 2 of 2 go the right way. This missed our marks. A remanent value counts only the part of a film that is polar and switches."], "members": [{"member": "Hf0.5Zr0.5O2", "r²SCAN+rVV10": 63.0, "r²SCAN": 66.2, "PBEsol": 63.4}, {"member": "HfO2", "r²SCAN+rVV10": 64.1, "r²SCAN": 66.9, "PBEsol": 64.6}, {"member": "ZrO2", "r²SCAN+rVV10": 63.1, "r²SCAN": 66.2, "PBEsol": 63.8}], "agreement": {"margin": 0.3, "all methods": {"on_each_member's_sign": {"agree": 3, "disagree": 0}, "on_each_pair's_order": {"agree": 2, "disagree": 0, "too_close_to_tell": 1}}, "r²SCAN against r²SCAN+rVV10": {"on_each_member's_sign": {"agree": 3, "disagree": 0}, "on_each_pair's_order": {"agree": 2, "disagree": 0, "too_close_to_tell": 1}, "mean_difference": 3.03, "mean_absolute_difference_as_percent_of_the_mean_size": 4.8, "mean_absolute_difference_in_changes_between_members_as_percent_of_their_mean_size": 36.4}, "PBEsol against r²SCAN+rVV10": {"on_each_member's_sign": {"agree": 3, "disagree": 0}, "on_each_pair's_order": {"agree": 2, "disagree": 0, "too_close_to_tell": 1}, "mean_difference": 0.533, "mean_absolute_difference_as_percent_of_the_mean_size": 0.8, "mean_absolute_difference_in_changes_between_members_as_percent_of_their_mean_size": 27.3}}}]}